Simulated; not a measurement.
{"formula": "SrCuScTe2S", "space_group": "Cmcm", "property": "relaxed structure and formation energy", "method": {"name": "r²SCAN", "program": "dft", "known_error": "On compounds other than oxides and halides in our tests, it missed measured formation enthalpies by 0.06 eV per atom and volumes by 1.6% on average. Its competing phases and elements may have used any of our builds. Put on one zero, their energies agreed within 0.13 meV per atom in nine of ten, but about one magnetic run in fifty ended in another state."}, "notes": ["A learned potential took the relaxation's first steps, and DFT finished it. No distortion of lower symmetry was looked for, except any that an order of spins or orbitals brings, so the crystal may be unstable against one.", "The values with spin–orbit coupling rest on a further run, with no atom moved. All the others leave it out.", "The hull is built from a list of measured and predicted phases of these elements, in the same method. Most of those were relaxed by a learned potential and then loosely by DFT, which in a few left the potential's cell as it was.", "In our tests the cohesive energies of 22 transition metals missed by 0.4 eV per atom on average, and a compound carries its elements' errors in proportion.", "Our list of phases has no other structure of this formula, so none was compared.", "r²SCAN puts Cu's and Ag's filled d levels too high, so such a compound's gap is typically 0.6 to 1.1 eV too narrow, and can close."], "caution": "Some of these results are doubtful; see the notes after them.", "values": {"formation_energy_eV_per_atom": -1.465, "energy_above_hull_meV_per_atom": 45, "cohesive_energy_eV_per_atom": 4.33, "band_gap_eV": 0.56, "gap_is_direct": false, "least_direct_gap_eV": 0.9, "density_g_per_cm3": 5.36, "volume_Å3_per_atom": 24.94, "magnetic_order": "none", "formation_energy_with_spin_orbit_eV_per_atom": -1.459, "band_gap_with_spin_orbit_eV": 0.46, "least_direct_gap_with_spin_orbit_eV": 0.8, "dimensions_of_bonding": 3, "is_polar": false, "nearest_neighbours_Å": {"Cu–S": 2.36, "Cu–Te": 2.61, "Sc–S": 2.71, "Sr–S": 3.07}, "neighbours": {"Sr": "2 S at 3.07 Å (84° apart), 6 Te (2 at 3.38 and 4 at 3.44 Å) and 1 Cu at 3.43 Å", "Cu": "2 S at 2.36 Å (121° apart), 2 Te at 2.61 Å and 4 Sc at 3.30 Å [CuS₂Te₂ tetrahedron, angles 97 to 121°]", "Sc": "2 S at 2.71 Å, 4 Te at 2.92 Å and 4 Cu at 3.30 Å [ScS₂Te₄ octahedron]", "Te": "1 Cu at 2.61 Å, 2 Sc at 2.92 Å and 3 Sr (1 at 3.38 and 2 at 3.44 Å)", "S": "2 Cu at 2.36 Å (121° apart), 2 Sc at 2.71 Å and 2 Sr at 3.07 Å"}, "lowest_mixture_of_other_formulas": [{"formula": "SrCuScTe3", "space_group": "Cmcm", "share_of_atoms": 0.333, "formation_energy_eV_per_atom": -1.303, "structure_is_from": "our own calculations"}, {"formula": "Sc2S3", "space_group": "Fddd", "share_of_atoms": 0.278, "formation_energy_eV_per_atom": -2.197, "structure_is_from": "the Materials Project"}, {"formula": "SrTe", "space_group": "Fm-3m", "share_of_atoms": 0.222, "formation_energy_eV_per_atom": -2.041, "structure_is_from": "the Materials Project"}, {"formula": "Cu7Te4", "space_group": "P-3m1", "share_of_atoms": 0.153, "formation_energy_eV_per_atom": -0.081, "structure_is_from": "OQMD"}, {"formula": "Cu", "share_of_atoms": 0.014}], "energy_above_that_mixture_meV_per_atom": 45}, "structure": {"cell": {"a": 4.111, "b": 14.204, "c": 10.253}, "sites": [["Sr", "4c", 0, 0.2769, 0.25], ["Cu", "4c", 0, 0.5184, 0.25], ["Sc", "4a", 0, 0, 0], ["Te", "8f", 0, 0.3602, 0.5586], ["S", "4c", 0, 0.9373, 0.25]], "relaxed_in": "r²SCAN", "before_relaxation": {"source": "a calculated one from the Open Quantum Materials Database", "space_group": "Cmcm", "cell": {"a": 4.088, "b": 14.263, "c": 10.25}, "sites": [["Sr", "4c", 0, 0.2762, 0.25], ["Cu", "4c", 0, 0.5181, 0.25], ["Sc", "4a", 0, 0, 0], ["Te", "8f", 0, 0.3592, 0.5584], ["S", "4c", 0, 0.9358, 0.25]]}}, "notes_on_the_results": {"notes": ["With a gap as narrow as this crystal's, r²SCAN can put the wrong valley lowest, as it does in Ge.", "Through its 6 Te and 2 S, Sr shares faces with 2 Sr, edges with 4 Sr, 3 Cu and 6 Sc, and corners with 4 Cu and 4 Sc. Through its 2 Te and 2 S, Cu shares edges with 3 Sr and 4 Sc, and corners with 4 Sr and 2 Cu (Cu–S–Cu 121°). Through its 4 Te and 2 S, Sc shares edges with 6 Sr, 4 Cu and 2 Sc, and corners with 4 Sr and 2 Sc (Sc–S–Sc 142°).", "The formation energy is relative to fcc Sr (ferromagnetic in r²SCAN, unlike the real metal; the moments lower that metal by about 8 meV per Sr atom), fcc Cu, hcp Sc (ferromagnetic in r²SCAN, unlike the real metal; the moments lower that metal by about 40 meV per Sc atom), trigonal Te and orthorhombic S₈.", "No moments survive from a start with parallel spins.", "The band gap is indirect, from Γ to the zone-boundary point k = (0, 1, 0). The least direct gap lies at Γ. Here k is in the reciprocal axes of the conventional cell."]}, "run_times": {"relaxation_and_ground_state": ["The learned potential PET-MAD, first guess at the structure, which DFT may not use (12 atoms): 10 s on 4 vCPUs (AMD EPYC).", "r²SCAN single point, 4 runs (12 atoms): from 13 s (40 k-points) to 27 s (192 k-points) on 4 vCPUs (AMD EPYC), summing to 82 s.", "r²SCAN relaxation (12 atoms, 81 k-points, 5 steps): 9 s on 16 vCPUs (AMD EPYC).", "r²SCAN single point with band energies (12 atoms, 96 k-points, bands at 99 k-points): 16 s on 16 vCPUs (AMD EPYC).", "r²SCAN single point with band energies (12 atoms, 96 k-points, bands at 8 k-points): 20 s on 4 vCPUs (AMD EPYC).", "r²SCAN+SOC single point with band energies (12 atoms, 40 k-points, bands at 10 k-points): 22 s on 16 vCPUs (AMD EPYC).", "Together these used 20 vCPU-minutes."]}}